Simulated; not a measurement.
{"formula": "Yb4Ni10Ga21", "space_group": "C2/m", "property": "relaxed structure and formation energy", "method": {"name": "r²SCAN", "program": "dft", "known_error": "On alloys and other crystals with few anions or none in our tests, it missed measured formation enthalpies by 0.05 eV per atom and volumes by 1.5% on average. Its competing phases and elements may have used any of our builds. Put on one zero, their energies agreed within 0.13 meV per atom in nine of ten, but about one magnetic run in fifty ended in another state."}, "notes": ["One compound that might be among its lowest competing phases, Yb₂Ni₅Ga₅ (structure by analogy, space group Pm, with 36 atoms in its primitive cell), went uncalculated, so the energy above the hull may be too low.", "A learned potential took the relaxation's first steps, and DFT finished it. No distortion of lower symmetry was looked for, except any that an order of spins or orbitals brings, so the crystal may be unstable against one.", "The values with spin–orbit coupling rest on a further run, with no atom moved. All the others leave it out.", "The hull is built from a list of measured and predicted phases of these elements, in the same method. Most of those were relaxed by a learned potential and then loosely by DFT, which in a few left the potential's cell as it was.", "In our tests the cohesive energies of 22 transition metals missed by 0.4 eV per atom on average, and a compound carries its elements' errors in proportion.", "The states at the Fermi level are averaged over about 0.1 eV.", "A label such as Yb1 counts that element's sites, in the structure's order.", "The formation energy is relative to fcc Yb, ferromagnetic fcc Ni and α-Ga.", "Our list of phases has no other structure of this formula, so none was compared.", "r²SCAN binds trivalent Yb too weakly, by about 0.6 eV for each Yb atom beyond its usual error, and divalent YbCl₂ by 0.4, in our tests against measurement. It also puts Yb's filled 4f levels too high, which narrows the gap of a compound of divalent Yb or closes it."], "caution": "Some of these results are doubtful; see the notes after them.", "structure": {"cell": {"a": 20.747, "b": 4.033, "c": 15.284, "beta": 124.91}, "sites": [["Yb", "4i", 0.2705, 0, 0.6765], ["Yb", "4i", 0.3805, 0, 0.1671], ["Ni", "4i", 0.0007, 0, 0.6842], ["Ni", "4i", 0.1521, 0, 0.3882], ["Ni", "4i", 0.2502, 0, 0.8851], ["Ni", "4i", 0.3692, 0, 0.3975], ["Ni", "4i", 0.476, 0, 0.8951], ["Ga", "2a", 0, 0, 0], ["Ga", "4i", 0.0395, 0, 0.8674], ["Ga", "4i", 0.1025, 0, 0.4988], ["Ga", "4i", 0.1147, 0, 0.2041], ["Ga", "4i", 0.1259, 0, 0.6945], ["Ga", "4i", 0.2035, 0, 0.0036], ["Ga", "4i", 0.2538, 0, 0.2072], ["Ga", "4i", 0.2992, 0, 0.4972], ["Ga", "4i", 0.3827, 0, 0.9472], ["Ga", "4i", 0.4351, 0, 0.7062], ["Ga", "4i", 0.494, 0, 0.4089]], "relaxed_in": "r²SCAN", "before_relaxation": {"source": "a calculated one from the Materials Project", "space_group": "C2/m", "cell": {"a": 20.791, "b": 4.073, "c": 15.461, "beta": 124.03}, "sites": [["Yb", "4i", 0.2699, 0, 0.6749], ["Yb", "4i", 0.3796, 0, 0.1671], ["Ni", "4i", 0.0016, 0, 0.6852], ["Ni", "4i", 0.1521, 0, 0.3862], ["Ni", "4i", 0.2493, 0, 0.885], ["Ni", "4i", 0.3672, 0, 0.3967], ["Ni", "4i", 0.476, 0, 0.8941], ["Ga", "2a", 0, 0, 0], ["Ga", "4i", 0.0406, 0, 0.8683], ["Ga", "4i", 0.1031, 0, 0.4986], ["Ga", "4i", 0.1166, 0, 0.2038], ["Ga", "4i", 0.1282, 0, 0.6972], ["Ga", "4i", 0.203, 0, 0.0035], ["Ga", "4i", 0.2525, 0, 0.2066], ["Ga", "4i", 0.2986, 0, 0.4975], ["Ga", "4i", 0.3831, 0, 0.9484], ["Ga", "4i", 0.4349, 0, 0.7062], ["Ga", "4i", 0.4926, 0, 0.4072]]}}, "values": {"formation_energy_eV_per_atom": -0.489, "energy_above_hull_meV_per_atom": 20, "cohesive_energy_eV_per_atom": 3.75, "band_gap_eV": 0.0, "states_at_fermi_level_per_eV_per_atom": 0.46, "unenhanced_sommerfeld_coefficient_mJ_per_K2_per_mol_of_atoms": 1.08, "density_g_per_cm3": 8.69, "volume_Å3_per_atom": 14.98, "magnetic_order": "none", "formation_energy_with_spin_orbit_eV_per_atom": -0.497, "band_gap_with_spin_orbit_eV": 0.0, "states_at_fermi_level_with_spin_orbit_per_eV_per_atom": 0.71, "dimensions_of_bonding": 3, "is_polar": false, "nearest_neighbours_Å": {"Ni–Ga": 2.34, "Yb–Ga": 2.85}, "neighbours": {"Yb1 and Yb2": "11 Ga at 2.85 to 3.39 Å and 4 Ni at 2.98 to 3.16 Å", "Ni1 and Ni2": "7 Ga at 2.36 to 2.56 Å, 1 Ni at 2.69 Å and 2 Yb at 2.98 to 3.07 Å", "Ni3": "7 Ga at 2.34 to 2.56 Å and 2 Yb at 3.10 Å", "Ni4": "8 Ga at 2.42 to 2.68 Å and 2 Yb at 3.16 Å", "Ni5": "9 Ga at 2.44 to 2.58 Å and 1 Ni at 2.76 Å", "Ga1": "4 Ni at 2.44 Å and 8 Ga (2 at 2.58, 2 at 2.63 and 4 at 2.90 Å)", "Ga2 and Ga4": "3 Ni at 2.43 to 2.58 Å, 7 Ga at 2.58 to 3.09 Å and 2 Yb at 2.85 Å", "Ga3": "4 Ni (1 at 2.36, 2 at 2.42 and 1 at 2.43 Å), 5 Ga (3 at 2.74 and 2 at 2.84 Å) and 1 Yb at 2.95 Å", "Ga5 and Ga8": "4 Ni at 2.48 to 2.64 Å, 5 Ga at 2.74 to 2.90 Å and 3 Yb at 2.97 to 3.17 Å", "Ga6 and Ga7": "3 Ni at 2.44 to 2.50 Å, 6 Ga at 2.66 to 3.16 Å and 3 Yb at 2.92 to 3.04 Å", "Ga9": "3 Ni (1 at 2.34, 1 at 2.48 and 1 at 2.51 Å), 10 Ga at 2.90 to 3.16 Å and 2 Yb at 3.39 Å", "Ga10": "5 Ni (1 at 2.50, 2 at 2.54 and 2 at 2.56 Å), 6 Ga at 2.80 to 2.95 Å and 2 Yb at 3.15 and 3.18 Å", "Ga11": "4 Ni (1 at 2.49, 2 at 2.51 and 1 at 2.68 Å), 6 Ga (1 at 2.65, 2 at 2.74 and 3 at 2.87 Å) and 1 Yb at 3.04 Å"}, "lowest_mixture_of_other_formulas": [{"formula": "Ni2Ga3", "space_group": "P-3m1", "share_of_atoms": 0.571, "formation_energy_eV_per_atom": -0.426, "structure_is_from": "the Materials Project"}, {"formula": "YbGa2", "space_group": "P6_3/mmc", "share_of_atoms": 0.257, "formation_energy_eV_per_atom": -0.668, "structure_is_from": "the Materials Project"}, {"formula": "YbNi2Ga3", "space_group": "Cmcm", "share_of_atoms": 0.171, "formation_energy_eV_per_atom": -0.546, "structure_is_by_analogy": true}], "energy_above_that_mixture_meV_per_atom": 20}, "notes_on_the_results": {"notes": ["The relaxed crystal is itself among the listed phases, one from the Materials Project, and the Materials Project or the COD lists a sample in its space group.", "No lower state came from starting with parallel or opposed spins.", "Spin–orbit coupling's change in the states at the Fermi level is so large that it may come from a sharp peak in the density of states, and is then unreliable."]}, "run_times": {"relaxation_and_ground_state": ["The learned potential PET-OMat, first guess at the structure, which DFT may not use (35 atoms): 13 s on 4 vCPUs (AMD EPYC).", "r²SCAN single point, 14 runs: from 26 s (35 atoms, 81 k-points, light settings) to 5.2 min (70 atoms, 48 k-points, spin-polarised, light settings) on 16 vCPUs (Intel Xeon), summing to 20 min.", "r²SCAN relaxation (35 atoms, 80 k-points, 5 steps): 63 s on 16 vCPUs (Intel Xeon).", "r²SCAN single point with band energies (35 atoms, 96 k-points, bands at 131 k-points): 1.9 min on 16 vCPUs (Intel Xeon).", "r²SCAN single point with density of states (35 atoms, 48 k-points, 384-point k-mesh for the density of states): 39 s on 16 vCPUs (AMD EPYC).", "r²SCAN+SOC single point with density of states (35 atoms, 48 k-points, 384-point k-mesh for the density of states): 3.8 min on 16 vCPUs (Intel Xeon).", "Together these used 7.2 vCPU-hours."]}}